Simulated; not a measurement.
{"formula": "UO3", "space_group": "I4_1/amd", "property": "band gap", "method": {"name": "HSE06, without phonons or spin–orbit coupling, but for the values that name the coupling", "program": "dft", "known_error": ""}, "notes": ["The change that spin–orbit coupling makes to the gap is from HSE06 made self-consistent with it.", "Coordinates of k are in the reciprocal axes of the conventional cell.", "The remaining notes are on the crystal's structure and ground state.", "A real form can lie above another if it is made at high pressure or temperature. DFT can also misrank two forms, as r²SCAN puts rutile above anatase, and hcp Co above bcc."], "caution": "The crystal's structure or ground state is in some doubt; see the notes after the results.", "values": {"band_gap_eV": 3.77, "gap_type": "indirect", "valence_top_at": "zone-boundary point k = (0.5, 0, 0.5)", "conduction_bottom_at": "Γ", "least_direct_gap_eV": 3.85, "least_direct_gap_at": "Γ", "band_gap_with_spin_orbit_eV": 3.42, "least_direct_gap_with_spin_orbit_eV": 3.47}, "measured": ["Measured on UO3 (phase not stated): band gap 2.3 eV.", "Measured on UO3 (P21): band gap 2.17 eV (experimental value quoted from Idriss)."], "structure": {"origin_choice": 2, "cell": {"a": 6.941, "c": 19.967}, "sites": [["U", "8c", 0, 0, 0], ["U", "8e", 0, 0.25, 0.1874], ["O", "16h", 0, 0.0071, 0.4338], ["O", "16h", 0, 0.0485, 0.0923], ["O", "16h", 0, 0.0554, 0.7652]], "relaxed_in": "r²SCAN", "starting_structure": "a measured one from the Crystallography Open Database"}, "ground_state": {"method": "r²SCAN", "program": "dft", "energy_above_hull_meV_per_atom": 34, "band_gap_eV": 2.21, "band_gap_with_spin_orbit_eV": 1.84, "magnetic_order": "none"}, "notes_on_the_results": {"notes": ["A uranyl group also absorbs light from about 2.5 eV (Skrodzki et al., 2018, Sci. Rep. 8, 11629), by an excitation within the group, which a band gap leaves out.", "The remaining notes are on the crystal's structure and ground state.", "The crystal's relaxation began in space group Fddd with 32 atoms in the primitive cell, and ended within 0.03 Å of the higher symmetry of space group I4_1/amd.", "The crystal lies 34 meV per atom above another structure of this formula, one from our own calculations in space group I4/mmm."]}, "run_times": {"this_property": ["HSE06 single point with band energies (32 atoms, 32 k-points, bands at 1 k-point): 1.7 min on 32 vCPUs (Intel Xeon).", "HSE06 single point with band energies (32 atoms, 9 k-points, bands at 1 k-point): 2.0 min on 16 vCPUs (Intel Xeon).", "HSE06+SOC single point with band energies (32 atoms, 9 k-points, bands at 1 k-point): 6.8 min on 32 vCPUs (Intel Xeon).", "Together these used 5.1 vCPU-hours."]}}